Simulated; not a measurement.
{"formula": "La2SnO2S3", "space_group": "Pnma", "property": "lattice thermal conductivity", "of": {"temperature_K": 300}, "method": {"name": "the phonons' Boltzmann equation with three-phonon, four-phonon and isotope scattering, and wave-like tunnelling between branches, on forces from r²SCAN", "program": "The DFT code, phono3py 4.13 and FourPhonon 1.3, with our own scripts for the force constants", "known_error": "In our test of r²SCAN near 300 K on 7 crystals with such strongly damped phonons, it was typically a factor of 1.4 from the measured value, and mostly too low."}, "notes": ["The crystal is taken as perfectly ordered, and any mixing of its elements on one kind of site, as in a solid solution, would usually lower the conductivity, and greatly if their masses differ widely.", "The conductivity is a mean over directions, for the perfect lattice as it is at 0 K, whether or not that survives to this temperature.", "The force constants were fitted to the forces in 46 randomly displaced supercells, with Born charges found by perturbation theory with r²SCAN.", "The strongest bonds set the cubic forces' share, which says little of a loosely held atom.", "The carriers' medians are weighted by the heat that each mode carries, and that of the free path needn't be the product of the other two. These medians follow whichever modes still carry the heat, so more scattering can raise them.", "The carriers' speed along a direction is only its part that way, and the figures that name no direction are of the mean.", "Branches are counted from the lowest at each wavevector.", "The phonons' mesh has 147 wavevectors, and a listed mode's share of the heat is that of all its equivalent wavevectors together. The modes nearest Γ also stand for the longer waves that the mesh misses, so their shares, and those of the lowest frequencies, depend on the mesh. The four-phonon rates are sampled at random, so the lifetime and share of a mode that is scattered mostly that way can be far off.", "Tunnelling between branches is in the conductivity, and is left out of the shares of the heat and of the medians.", "The grains' walls are taken to scatter every phonon. The values by axis within one grain have the bulk crystal's tunnelling.", "An element's sites are numbered in the order in which the structure lists them.", "Wavevectors q are in the reciprocal axes of the conventional cell.", "The values leave out spin–orbit coupling.", "The remaining notes are on the crystal's structure and ground state.", "The gap in r²SCAN is typically 20 to 30% too narrow, by our tests."], "caution": "Some of these results are doubtful; see the notes after them.", "values": {"conductivity_W_per_m_K": 2.0, "conductivity_by_axis_W_per_m_K": {"a": 2.6, "b": 1.1, "c": 2.4}, "isotopically_pure_conductivity_W_per_m_K": 2.1, "conductivity_in_100_nm_grains_W_per_m_K": 1.6, "conductivity_by_axis_within_one_100_nm_grain_W_per_m_K": {"a": 2.0, "b": 0.85, "c": 1.8}, "frequency_below_which_heat_is_carried_in_100_nm_grains_cm-1": {"50%": 72, "90%": 342}, "percent_of_heat_by_the_lowest_three_branches_in_100_nm_grains": 31, "lattice_thermal_diffusivity_mm2_per_s": 1.1, "isochoric_heat_capacity_MJ_per_m3_K": 1.78, "heat_carriers": {"median_free_path_nm": 20, "median_speed_km_per_s": 2.4, "median_lifetime_ps": 8.7, "percent_of_heat_capacity_that_carries_half_the_heat": 0.75}, "heat_carriers_along_the_best_direction": {"median_speed_km_per_s": 2.0, "median_lifetime_ps": 6.7, "percent_of_heat_capacity_that_carries_half_the_heat": 0.72}, "heat_carriers_along_the_worst_direction": {"median_speed_km_per_s": 1.6, "median_lifetime_ps": 13, "percent_of_heat_capacity_that_carries_half_the_heat": 0.21}, "frequency_below_which_heat_is_carried_cm-1": {"50%": 46, "90%": 329}, "percent_of_heat_by_frequency_cm-1": {"0 to 50": 57, "50 to 100": 12, "100 to 150": 6, "150 to 200": 4, "200 to 250": 0, "250 to 300": 4, "300 to 350": 9, "350 to 400": 3, "over 400": 4}, "percent_of_heat_by_branch": {"1": 12, "2": 22, "3": 9, "4": 7, "5": 9, "6": 1, "7 to 96": 40}, "modes_that_carry_the_most_heat": [{"branch": 2, "at": "q = (0, 0, 1/7)", "equivalent_wavevectors": 2, "frequency_cm-1": 21, "speed_km_per_s": 2.4, "lifetime_ps": 92, "percent_of_heat": 5.6}, {"branch": 1, "at": "q = (1/7, 0, 0)", "equivalent_wavevectors": 2, "frequency_cm-1": 20, "speed_km_per_s": 2.5, "lifetime_ps": 66, "percent_of_heat": 4.1}, {"branch": 3, "at": "q = (0, 0, 1/7)", "equivalent_wavevectors": 2, "frequency_cm-1": 37, "speed_km_per_s": 4.0, "lifetime_ps": 26, "percent_of_heat": 4.0}, {"branch": 2, "at": "q = (0, 1/3, 1/7)", "equivalent_wavevectors": 4, "frequency_cm-1": 26, "speed_km_per_s": 2.5, "lifetime_ps": 38, "percent_of_heat": 3.7}, {"branch": 4, "at": "q = (1/7, 0, 0)", "equivalent_wavevectors": 2, "frequency_cm-1": 40, "speed_km_per_s": 4.6, "lifetime_ps": 15, "percent_of_heat": 3.2}, {"branch": 5, "at": "q = (0, 1/3, 1/7)", "equivalent_wavevectors": 4, "frequency_cm-1": 44, "speed_km_per_s": 3.8, "lifetime_ps": 13, "percent_of_heat": 3.0}, {"branch": 1, "at": "q = (1/7, 1/3, 0)", "equivalent_wavevectors": 4, "frequency_cm-1": 25, "speed_km_per_s": 2.4, "lifetime_ps": 29, "percent_of_heat": 2.7}, {"branch": 2, "at": "q = (0, 1/3, 0)", "equivalent_wavevectors": 2, "frequency_cm-1": 15, "speed_km_per_s": 2.6, "lifetime_ps": 56, "percent_of_heat": 2.5}], "heat_capacity_weighted_anharmonic_linewidth_percent_of_frequency": 4.5, "that_linewidth_without_four_phonon_scattering_percent": 2.0, "cubic_forces_at_classical_thermal_displacements_percent_of_harmonic": 17, "four_phonon_percent_of_heat_carrying_phonons_scattering": 17, "tunnelling_percent_of_conductivity": 13}, "structure": {"cell": {"a": 5.895, "b": 19.171, "c": 5.882}, "sites": [["La", "8d", 0.2479, 0.063, 0.0019], ["Sn", "4c", 0.3462, 0.25, 0.4294], ["O", "8d", 0.0007, 0.0004, 0.7487], ["S", "4c", 0.2573, 0.25, 0.0186], ["S", "8d", 0.2437, 0.1339, 0.5128]], "relaxed_in": "r²SCAN", "starting_structure": "a calculated one from the Materials Project"}, "ground_state": {"method": "r²SCAN", "program": "dft", "energy_above_hull_meV_per_atom": 0, "magnetic_order": "none"}, "notes_on_the_results": {"notes": ["The conductivity would be 32% higher without four-phonon scattering, and 1% lower in the relaxation-time approximation.", "Our own correction for the longest sound waves, which phono3py's mesh samples poorly, gives 16% of the conductivity.", "Tunnelling isn't calculated again for the mean values without four-phonon scattering, with one isotope of each element and in grains, but is held at 0.27 W/(m K).", "By the fitted force constants, the lowest optical mode at Γ is 34 cm⁻¹, moving the atoms mostly along c, with 79% of its kinetic energy on La and 13% on S; and the lowest mode of the waves that double the cell, at q = (0, 1/2, 0), is 21 cm⁻¹, moving the atoms mostly along c, with 58% of its kinetic energy on La, 19% on Sn and 17% on S (11% on S2). Under 40 cm⁻¹ the fit can be off by tens of cm⁻¹, and can hide a weak instability.", "At 300 K its phonons are strongly damped. Heat then also shifts their frequencies, which is left out, and can change the value by a third or more.", "A separate calculation of its harmonic spectrum, by frozen waves, found no imaginary mode at its own wavevectors."]}, "run_times": {"this_property": ["Drawing of randomly displaced supercells: 3 s on 4 vCPUs (AMD EPYC).", "r²SCAN single point, 50 runs: from 12 s (96 atoms, 2 k-points) to 59 s (160 atoms, 3 k-points) on 16 vCPUs (AMD EPYC), summing to 26 min.", "r²SCAN DFPT permittivity and Born charges with their ground state (32 atoms, 24 k-points, further k-points of its own for the field's response): 76 s on 16 vCPUs (AMD EPYC).", "phono3py and FourPhonon, phonon Boltzmann transport with three-phonon scattering and randomly sampled four-phonon processes, after a fit of force constants to given forces (32 atoms, 147 three-phonon q-points): 8.1 min on 16 vCPUs (AMD EPYC).", "Together these used 9.4 vCPU-hours."]}}